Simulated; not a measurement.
{"defect": "a vacancy of W", "place": "in the electrode's outer plane at interface 1", "stack": "orthorhombic Hf₀.₅Zr₀.₅O₂ between W(001) electrodes with 6.0 more O per nm²", "series": ["The electrode's outermost W site at interface 1, in a stack of orthorhombic Hf₀.₅Zr₀.₅O₂ between W(001) electrodes with 6.0 more O per nm², by what takes it", "A vacancy of W, in a stack of orthorhombic Hf₀.₅Zr₀.₅O₂ between W(001) electrodes with 6.0 more O per nm², by its depth"], "model": "The clean cell has 274 atoms and an area of 133 Å², with sides of 11.4 and 11.7 Å. It repeats the electrode and the oxide with no vacuum, so it's a shorted capacitor with two interfaces, whose outer planes of metal are 18.6 Å apart. The electrode is 6 atomic planes of bcc W(001). It's strained by +3.0% and −1.2% in the plane, to fit the oxide, which has r²SCAN's lattice. The oxide has 8 O atoms beyond its formula for each interface. Its interior is polarised across the layers, from interface 2 towards interface 1, and its planes of Hf and Zr alternate. From interface 1 to 2, its planes of 10 cations have 18, 20, 20, 20, 20, 20 and 18 O atoms before, between and after them. The learned potential PET-MAD annealed its faces from 2200 K, with springs that kept the electrode whole and the layers from mixing. r²SCAN took the lowest of 3 such stacks, tried 14 local disturbances on it (none of the last round lowered it by over 0.06 eV), and relaxed its atoms and period. It is one model, and a real interface has many structures. ", "method": "Plane-wave PAW DFT, with waves that fade out about a cutoff of 510 eV and end at 561, a shifted 2×2×1 k-mesh and 0.2 eV of Gaussian smearing, extrapolated to none. The meta-GGA r²SCAN relaxed all the atoms. The screened hybrid HSE06, the meta-GGA LAK and the GGA PBEsol are single points on its structures. Each functional's last run had a search for lower electronic states, and a free spin unless a note says otherwise. A hybrid gives the oxide the widest gap of these, and is the least suited to the metal. The learned potential PET-MAD relaxed 17 starts at this site. r²SCAN relaxed 1 of the resulting forms. Before r²SCAN's lowest form was chosen, another learned potential relaxed 64 distortions of the best so far, and r²SCAN relaxed 3 of the new forms that it gave. The lattice is the clean stack's. Every formation energy includes r²SCAN's step to a 4×4×1 mesh, which is +0.00 eV. The oxide's band edges are its bulk's in the same functional, lined up by the potential at its inner atoms. The cell is neutral, so any charge on the defect comes from the electrodes, whose Fermi level sets it. Every value is for this cell's 7.5 × 10¹³ defects per cm², with no correction to a lone defect. Inside the oxide that density favours smaller charges, lowers a positive defect's levels and raises a negative one's. No value has vibrations or temperature.", "known_errors": "Against 10 measured barriers for electrons, in stacks with stoichiometric interfaces, HSE06 was 1.34 eV off on average (42% of their size), mostly too low. That failed our check, as it did no better between like cases than predicting no change. Against 8 measured barriers for electrons, in stacks with oxidised interfaces, HSE06 was 0.80 eV off on average (25% of their size), mostly too low. That failed our check, as it did no better between like cases than predicting no change. A defect's shift of the barrier had the measured sign in 9 of 9 cases in HSE06, as a median over sites, though 7 of those medians were under 0.1 eV. No formation energy or size of a shift was checked. Where this model's barriers differ from a real gate's, a defect inside the oxide can take another charge there, and its energy differs by about its charge times that. In r²SCAN, doubling the cell's area (at one k-point) lowered the formation energies of charged defects inside the oxide by 0.07 to 0.21 eV in HfO₂ (four cases, averaging 3.5% of their mean size) and by 0.4 to 0.5 eV in SiO₂ (three, 23%). It moved two in amorphous Al₂O₃ by −0.1 and +0.7 eV, the second of which had rebuilt the small cell's glass, and two at an interface by up to 0.06 eV. A harder search, from other random starts, agreed within 0.02 eV in 22 of 23 sampled cases, and lowered one O vacancy in a glass by 1.4 eV (23%). Both used only PET-MAD. Further starts from another learned potential lowered 5 of 50 cases by over 0.1 eV, by a median of 0.4 eV (19%) and up to 4.8, and the method says whether this case had those. No search annealed, so a lower form can still be missed, above all in a glass.", "notes": ["In r²SCAN O88 has left its site, 1.5 Å from the electrode's outer plane at interface 1, for a place 2.0 Å away and in the electrode's outer plane at interface 1. So the values are of the defect together with that rearrangement.", "In r²SCAN the bonding also changed over 5 Å from the defect (9 bonds), which is particular to this model, and the bands' shifts include that dipole. Atoms there moved by up to 0.8 Å, so in another cell the energy could differ by half an eV or more.", "The barrier's shift is this form's, and not the defect's in general. In r²SCAN another form, in which no atom has left its site, is 0.39 eV higher, and at this cell's density shifts it by −0.04 eV instead of −0.18.", "In LAK the spins of far atoms differ from the clean stack's, which adds noise to that energy."], "conventions": "A formation energy exchanges atoms with bcc W. A solid element has its r²SCAN structure and no spin, and a hybrid's energy for a metal is a doubtful zero. Edges and peaks count from the Fermi level, and the near atoms' places from the defect, with z rising through the oxide from interface 1 to 2. The barrier runs from the Fermi level to the oxide's conduction edge. The bands' shift fades towards a far electrode because the two are shorted. The barrier's shift follows that of the bands back to the nearer interface, and a positive one raises the electrode's effective work function.", "the_site_in_the_clean_stack_in_r²SCAN": [{"atom": "W70", "bonds_angstrom": ["O 2.04", "O 2.07", "W 2.64", "W 2.71", "W 2.77", "W 2.84", "W 3.07", "W 3.12"], "bader_charge": 0.73}], "electron_barrier_of_the_clean_interface_eV": {"HSE06": 1.6, "LAK": 1.27, "r²SCAN": 1.24, "PBEsol": 1.06}, "shift_of_that_barrier_eV": {"HSE06": -0.19, "LAK": -0.17, "r²SCAN": -0.18, "PBEsol": -0.18}, "agreement_of_the_functionals": {"formation_energy": "the same sign in all, with a spread of 0.71 eV, or 61% of its mean size", "shift_of_the_barrier": "the same sign in all, with a spread of 0.02 eV, or 11% of its mean size"}, "relaxed_structure": {"r²SCAN": {"bonds_angstrom": {"O88": {"W66": 2.08, "Zr93": 2.22, "W59": 2.25, "W65": 2.29}, "O84": {"Zr94": 2.06, "Zr93": 2.09, "W71": 2.14}, "W59": {"O88": 2.25, "W44": 2.7, "W71": 2.71, "W75": 2.74, "W45": 2.8, "W40": 2.81, "W49": 2.86, "W60": 3.15, "W33": 3.18, "W55": 3.23, "W54": 3.37}, "W65": {"O88": 2.29, "W66": 2.72, "W78": 2.75, "W52": 2.79, "W44": 2.82, "W40": 2.84, "W48": 2.85, "W74": 2.88, "W58": 3.13, "W39": 3.22, "W64": 3.26, "W53": 3.32}, "W55": {"W77": 2.68, "W67": 2.72, "W51": 2.73, "W44": 2.74, "W71": 2.74, "W41": 2.76, "W45": 2.79, "W29": 3.14, "W64": 3.14, "W56": 3.18, "W59": 3.23, "W62": 3.23}, "W64": {"W78": 2.71, "W50": 2.75, "W76": 2.76, "W52": 2.76, "W44": 2.76, "W77": 2.79, "W51": 2.81, "W63": 3.13, "W55": 3.14, "W38": 3.15, "W61": 3.26, "W65": 3.26}}, "distances_across_the_vacancy_angstrom": {"O88–O84": {"now": 2.67, "clean": 2.56}, "W65–W66": {"now": 2.72, "clean": 2.68}, "W64–W44": {"now": 2.76, "clean": 2.75}, "W59–W44": {"now": 2.7, "clean": 2.77}, "W59–W66": {"now": 2.78, "clean": 2.77}, "W65–W44": {"now": 2.82, "clean": 2.79}}, "new_bonds_between_host_atoms_angstrom": {"W1–O258": 2.5, "W10–O272": 2.41, "W59–O88": 2.25, "W65–O88": 2.29, "W66–O88": 2.08, "W69–O264": 2.21, "W72–O262": 2.14, "W75–O81": 2.15, "W76–O260": 2.17, "W78–O82": 2.3, "Hf241–O273": 2.41, "Hf245–O269": 2.75}, "broken_bonds_angstrom": {"W2–O255": 2.8, "W4–O273": 3.04, "W66–O81": 2.76, "W67–O265": 2.85, "W68–O264": 2.85, "W74–O266": 2.97, "W78–O88": 3.6, "O88–Zr98": 4.11}, "largest_move_of_a_host_atom_angstrom": {"within 5 Å": 1.9, "beyond": 0.78}, "near_atoms_angstrom": {"O88": [-0.36, -1.32, 0.29], "W59": [-1.63, -0.59, -1.42], "O84": [-1.27, 0.72, 1.75], "W55": [0.18, 2.09, -1.47], "W71": [-2.09, 1.67, 0.01], "W65": [0.85, -2.39, -1.34], "Zr93": [-0.98, -1.23, 2.42], "O261": [1.67, 1.74, 1.69], "W44": [0.51, -0.15, -3.01], "W64": [2.73, 0.27, -1.43], "W66": [-1.49, -3.03, -0.09], "O80": [2.49, -1.56, 1.92], "W77": [2.35, 2.64, 0.0], "W78": [3.18, -1.95, 0.06], "Zr98": [2.48, 0.28, 2.8], "O81": [-2.89, -1.61, 1.81], "O266": [-0.86, -3.38, 1.75], "W45": [-2.06, 1.64, -3.07], "W75": [-3.92, -1.11, -0.01], "Zr94": [-1.92, 2.13, 3.1], "W67": [-0.2, 4.22, 0.17], "W40": [-1.35, -2.83, -3.08], "W51": [2.34, 2.52, -3.07], "W60": [-4.24, 1.16, -1.53], "W52": [3.04, -1.96, -3.02], "W56": [-2.44, 3.89, -1.49], "W33": [-1.71, -0.59, -4.6], "W74": [1.12, -4.87, 0.1], "W29": [0.11, 2.06, -4.61], "W76": [5.02, 0.67, 0.05], "W49": [-3.9, -1.04, -3.09], "W54": [-3.6, -3.32, -1.54], "W39": [0.84, -2.42, -4.56], "W41": [-0.25, 4.3, -3.07], "W38": [2.69, 0.28, -4.57], "W62": [1.96, 4.78, -1.5], "W53": [-1.03, -5.13, -1.51], "W58": [3.39, -4.23, -1.42], "W61": [4.59, 2.95, -1.45], "W48": [1.2, -4.65, -3.04], "W63": [5.28, -1.54, -1.5], "W50": [4.9, 0.74, -3.06]}}}, "other_minima_without_the_electronic_search": {"r²SCAN": [{"eV_higher": 0.14}, {"eV_higher": 0.39}, {"eV_higher": 0.44}]}, "electrons": {"HSE06": {"oxide_edges_nearest_the_defect_in_the_clean_stack_eV": {"valence": -3.97, "conduction": 1.6}, "bader_charges": {"O88": -1.25, "O84": -1.3, "W59": 0.29, "W65": 0.31, "W55": 0.06, "W64": 0.07}, "their_changes_from_the_clean_stack": {"O88": 0.05, "O84": 0.03, "W59": 0.29, "W65": 0.29, "W55": 0.1, "W64": 0.03}, "spin_on_the_near_atoms_muB": 0.0, "shift_of_the_oxide's_bands_eV_by_distance_from_that_interface": {"4 Å": -0.16, "7 Å": -0.15, "9 Å": -0.13, "12 Å": -0.1, "15 Å": -0.07}}, "LAK": {"oxide_edges_nearest_the_defect_in_the_clean_stack_eV": {"valence": -3.31, "conduction": 1.27}, "bader_charges": {"O88": -1.25, "O84": -1.3, "W59": 0.29, "W65": 0.32, "W55": 0.07, "W64": 0.09}, "their_changes_from_the_clean_stack": {"O88": 0.05, "O84": 0.03, "W59": 0.28, "W65": 0.28, "W55": 0.1, "W64": 0.03}, "spin_on_the_near_atoms_muB": 0.02, "shift_of_the_oxide's_bands_eV_by_distance_from_that_interface": {"4 Å": -0.15, "7 Å": -0.14, "9 Å": -0.11, "12 Å": -0.08, "15 Å": -0.06}}, "r²SCAN": {"oxide_edges_nearest_the_defect_in_the_clean_stack_eV": {"valence": -3.21, "conduction": 1.24}, "bader_charges": {"O88": -1.22, "O84": -1.27, "W59": 0.28, "W65": 0.3, "W55": 0.05, "W64": 0.07}, "their_changes_from_the_clean_stack": {"O88": 0.05, "O84": 0.03, "W59": 0.28, "W65": 0.28, "W55": 0.09, "W64": 0.03}, "spin_on_the_near_atoms_muB": 0.0, "shift_of_the_oxide's_bands_eV_by_distance_from_that_interface": {"4 Å": -0.16, "7 Å": -0.14, "9 Å": -0.12, "12 Å": -0.08, "15 Å": -0.06}}, "PBEsol": {"oxide_edges_nearest_the_defect_in_the_clean_stack_eV": {"valence": -2.81, "conduction": 1.06}, "bader_charges": {"O88": -1.16, "O84": -1.21, "W59": 0.26, "W65": 0.28, "W55": 0.04, "W64": 0.05}, "their_changes_from_the_clean_stack": {"O88": 0.06, "O84": 0.03, "W59": 0.29, "W65": 0.28, "W55": 0.09, "W64": 0.04}, "spin_on_the_near_atoms_muB": 0.0, "shift_of_the_oxide's_bands_eV_by_distance_from_that_interface": {"4 Å": -0.17, "7 Å": -0.14, "9 Å": -0.11, "12 Å": -0.08, "15 Å": -0.06}}}, "run_times": ["search of the defect's forms with the learned potential PET-MAD (273 atoms): 195 s on 16 vCPUs (Intel Xeon).", "relaxation with r²SCAN, 6 runs (273 to 274 atoms): 97 to 562 s each on 32 vCPUs (AMD EPYC, Intel Xeon).", "single point with r²SCAN, 4 runs (273 to 274 atoms): 283 to 830 s each on 32 vCPUs (AMD EPYC).", "relaxations with a learned potential, and not DFT (273 atoms): 12 s on one shared H100.", "single point with HSE06 (274 atoms): 322 s on one H200.", "single point with HSE06 (273 atoms): 261 s on one H100.", "single point with LAK, 2 runs (273 to 274 atoms): 4,591 to 5,875 s each on 32 vCPUs (AMD EPYC, AMD EPYC 9755).", "single point with PBEsol, 2 runs (273 to 274 atoms): 509 to 732 s each on 32 vCPUs (AMD EPYC)."]}